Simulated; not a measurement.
{"formula": "GaTiSe3", "space_group": "Pnma", "property": "band gap", "method": {"name": "HSE06, without phonons or spin–orbit coupling", "program": "dft", "known_error": "In our tests on 44 magnetic insulators of 3d metals, HSE06 missed the measured gap, mostly an edge of absorption, by 0.7 eV on average, and was usually too wide."}, "notes": ["HSE06's band edges were sought on its k-mesh, at points where the ground state's bands lie at or near their edges, and where its own levels pointed to a narrower gap. So a place that symmetry doesn't fix is usually taken from those bands, and is only rough.", "HSE06 can hold up moments and open a false gap in a compound that is really a metal, as many with one d electron or a mixed valence are.", "Coordinates of k are in the reciprocal axes of the conventional cell.", "The remaining notes are on the crystal's structure and ground state.", "r²SCAN+rVV10 can choose the wrong magnetic order, or give one to a crystal that really has none."], "caution": "Some of these results are doubtful; see the notes after them.", "values": {"band_gap_eV": 1.18, "gap_type": "indirect", "valence_top_at": "near k = (0.36, 0.06, 0.08)", "conduction_bottom_at": "zone-boundary point k = (0, 0, 0.5)", "least_direct_gap_eV": 1.22, "least_direct_gap_at": "near k = (0.07, 0.07, 0.04)", "sizes_of_the_largest_moments_within_atomic_spheres_μB": {"Ti": 0.8}}, "structure": {"cell": {"a": 10.404, "b": 3.723, "c": 12.531}, "sites": [["Ga", "4c", 0.2081, 0.25, 0.2106], ["Ti", "4c", 0.4213, 0.25, 0.9025], ["Se", "4c", 0.2551, 0.25, 0.3961], ["Se", "4c", 0.4055, 0.25, 0.1043], ["Se", "4c", 0.4303, 0.25, 0.6798]], "relaxed_in": "r²SCAN+rVV10", "starting_structure": "a calculated one from the Open Quantum Materials Database"}, "ground_state": {"method": "r²SCAN+rVV10", "program": "dft", "energy_above_hull_meV_per_atom": 58, "band_gap_eV": 0.08, "magnetic_order": "antiferromagnetic"}, "notes_on_the_results": {"notes": ["HSE06's state is the lower of two that were found with the d or f orbitals filled differently, by 1 meV per atom.", "The remaining notes are on the crystal's structure and ground state.", "Calculated moments can open a gap as narrow as this crystal's in one that is really a metal, as r²SCAN's do in TaSe₂, though a real gap may also be wider."]}, "run_times": {"this_property": ["HSE06 single point with band energies, 5 runs (20 atoms, 24 k-points, spin-polarised): from 2.5 min (bands at 10 k-points) to 3.3 min (bands at 21 k-points) on 32 vCPUs (AMD EPYC), summing to 14 min.", "PBEsol+U single point, 2 runs (20 atoms, 6 k-points, spin-polarised): 15 to 18 s each on 4 vCPUs (AMD EPYC).", "PBEsol+U search for the lowest filling of the orbitals (20 atoms, 6 k-points, spin-polarised, light settings): 9.4 min on 4 vCPUs (AMD EPYC).", "Together these used 8.1 vCPU-hours."]}}